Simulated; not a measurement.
{"formula": "NiGeIrO6", "space_group": "P-31c", "property": "a calculation that gave no result", "of": {"calculation": "magnetocrystalline anisotropy", "settings": {"functional": "r2SCAN", "self-consistent": false}}, "method": {"name": "magnetocrystalline anisotropy, for the crystal as relaxed in r²SCAN+U (U = 2.4 eV on Ni)", "program": "dft"}, "notes": ["The remaining notes are on the crystal's structure and ground state.", "The magnetic orders were compared without spin–orbit coupling, which is strong on Ir, and can change which is lowest.", "r²SCAN+U can choose the wrong magnetic order, or give one to a crystal that really has none."], "caution": "The crystal's structure or ground state is in some doubt; see the notes after the results.", "structure": {"cell": {"a": 4.97, "c": 8.664}, "sites": [["Ni", "2b", 0, 0, 0], ["Ge", "2c", "1/3", "2/3", 0.25], ["Ir", "2d", "2/3", "1/3", 0.25], ["O", "12i", 0.0059, 0.3547, 0.1323]], "relaxed_in": "r²SCAN+U (U = 2.4 eV on Ni)", "starting_structure": "a calculated one from the Alexandria database"}, "ground_state": {"method": "r²SCAN+U", "program": "dft", "energy_above_hull_meV_per_atom": 89, "magnetic_order": "antiferromagnetic"}, "notes_on_the_results": {"notes": ["The anisotropy is not settled, since the spins' response to spin–orbit coupling comes out unstable. An unstable response may be the method's fault, or the calculated collinear order may be no minimum.", "The remaining notes are on the crystal's structure and ground state.", "The ground state's band edges weren't searched for again with spin–orbit coupling, so its gap with that may be too wide.", "The crystal has moments on Ir, which has no U, and in our tests on such compounds the gap in r²SCAN+U was typically a third of HSE06's."]}, "run_times": {"this_calculation": ["r²SCAN single point with force-theorem magnetic anisotropy, stopped by an error, 3 runs (36 atoms, 54 k-points, spin-polarised): 47 s to 2.3 min each on 16 vCPUs (AMD EPYC), summing to 4.6 min."]}}